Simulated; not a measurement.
{"material": "amorphous Si₀.₉Al₀.₁O₁.₉₅ on monolayer WS₂", "family": "amorphous insulators on monolayer channels", "design": {"channel": "WS2", "host": "Si", "guest": "Al", "share": 0.1, "nitrogen": 0}, "what": "one periodic stack of amorphous Si₀.₉Al₀.₁O₁.₉₅ and monolayer WS₂, with two interfaces", "formula": "Al4W12H8O88S24Si39", "method": "A stack is periodic, with one perfect trigonal prismatic sheet of 12 formula units between the two faces of a film of the insulator. The film was melted and quenched alone by the learned potential PET-MAD, with every mass set to 25 u, and four hydrogens on each face, which extra anions balance (two H₂O in an oxide). Restraints kept it within 21 Å, the anions apart, and each hydrogen on an anion near its face. That potential, with D3's dispersion, laid the sheet on the film and set the stack's height. Then r²SCAN+rVV10 relaxed its atoms for up to about eight steps at Γ, and r²SCAN at one other k-point lined up the sheet and the film's middle by the potentials at their atoms. The insulator's edges are medians over 6 cells of the glass alone, which PET-MAD quenched and r²SCAN relaxed. They are from PBE0 with 1/ε∞ of exact exchange, in one snapshot of PET-MAD's zero-point and 300 K vibrations. The sheet is cut from the 2H crystal, as r²SCAN+rVV10 relaxes that. Its edges are the free sheet's in HSE06, each moved as spin–orbit coupling moves r²SCAN's. The code is our DFT code, but for the crystal, the spin–orbit shifts and the glass's ε∞, which are VASP's.", "check_against_measurements": {"summary": "This method failed its check, against 20 barriers for holes by photoemission on MoS₂ and WS₂ of one or more layers. A change of insulator was 1.31 eV off (root mean square), where 0.5 was allowed and predicting no change gives 1.28. The values were 1.0 eV off, and the worst, one each of TiO₂ and ZnO, 2.5 eV. Three changes of channel on silica were 0.95 eV off, against 0.57. Six conduction edges by internal photoemission were from 0.4 eV too low to 1.4 eV too high. These figures are from before hydrogen was tethered to the anions in the melt. The channel's gap, which the barrier for electrons subtracts, is unchecked, as are the density, the permittivity and the bonds.", "properties": {}}, "caveats": ["The barriers rest on the dipoles of the film's faces, which the potential and the assumed amount of hydrogen set, and the standard errors leave that out. The potential feels no long-range field, and nothing keeps a film unpolarised. So a stack's barriers are for the film's middle, between faces whose own can differ by 2 eV. An insulator that is grown on a sheet may meet it quite differently, and its screening of the sheet's gap isn't included.", "A stack has a gap if r²SCAN gives it over 0.3 eV at its one k-point. The others are averaged in, and the mean is unsound if they are the majority.", "By our own rule, a cell is partly crystallised if its cations' strongest Bragg peak is over half a perfect crystal's. Glassy ones have 0.15 to 0.4 of it, and some lie between.", "The hybrid's gaps of these glasses can miss those of real films by about 2 eV either way. Silica's is 9.9 eV against a measured 8.9 (Afanas'ev and Stesmans, 2000).", "The quick quench leaves defects in some films, such as molecules of water, or silicon with under four anions."], "against_photoemission": "This very pair wasn't compared. In the check's SiO₂ on monolayer WS₂, the barrier for holes is 0.97 eV above one group's measured value. In the check's SiO₂ on multilayer WS₂, the insulator's conduction edge over the channel's valence edge is 0.59 eV above one group's measured value, and the barrier for holes is 0.85 eV above one group's measured value. This design may miss by another amount.", "this_stack": {"electron_barrier_ev": 3.056, "hole_barrier_ev": 4.177, "r2scan_gap_at_one_k_point_ev": 2.451}, "mean_of_all_stacks": {"electron_barrier_ev": 2.832, "hole_barrier_ev": 4.398, "percent_with_a_gap": 87.5}, "partly_crystallised": false, "strongest_bragg_peak_of_the_cations": 0.274, "closest_pair_across_without_hydrogen": {"atoms": "S–O", "angstrom": 2.95}, "hydrogens_on_no_anion": 0, "oxygens_with_two_or_more_hydrogens": 0, "silicons_with_under_four_anions": 0, "quench_ps": 13.8, "structure_from_learned_potential": {"lattice_angstrom": [[10.97, 0.0, 0.0], [-5.485, 9.5, 0.0], [0.0, 0.0, 27.627]], "sites_fractional": [["W", 0.1622, 0.6713, 0.0474], ["S", 0.8289, 0.3389, 0.9912], ["S", 0.828, 0.3365, 0.1036], ["W", 0.3293, 0.0046, 0.0481], ["S", 0.9953, 0.6707, 0.991], ["S", 0.9961, 0.6712, 0.1037], ["W", 0.1623, 0.1716, 0.0479], ["S", 0.8287, 0.8371, 0.9912], ["S", 0.829, 0.838, 0.104], ["W", 0.3287, 0.5042, 0.0474], ["S", 0.9963, 0.1714, 0.9911], ["S", 0.9946, 0.1709, 0.1039], ["W", 0.4955, 0.8375, 0.048], ["S", 0.1622, 0.5046, 0.9909], ["S", 0.1619, 0.5051, 0.1035], ["W", 0.4949, 0.3377, 0.0479], ["S", 0.1626, 0.0048, 0.9916], ["S", 0.1615, 0.0041, 0.1043], ["W", 0.6619, 0.6705, 0.0478], ["S", 0.3282, 0.3372, 0.9912], ["S", 0.328, 0.3383, 0.1045], ["W", 0.829, 0.0043, 0.0475], ["S", 0.4957, 0.6715, 0.9912], ["S", 0.4951, 0.6707, 0.1043], ["W", 0.6622, 0.1712, 0.0474], ["S", 0.3294, 0.8383, 0.9916], ["S", 0.3286, 0.8373, 0.1044], ["W", 0.8286, 0.5042, 0.0478], ["S", 0.4951, 0.1709, 0.9912], ["S", 0.4963, 0.1715, 0.1043], ["W", 0.9953, 0.837, 0.0476], ["S", 0.6619, 0.5041, 0.9913], ["S", 0.6624, 0.5043, 0.1043], ["W", 0.9951, 0.3377, 0.0475], ["S", 0.6618, 0.0037, 0.9913], ["S", 0.6629, 0.0052, 0.1041], ["O", 0.3162, 0.0467, 0.5594], ["O", 0.7398, 0.5818, 0.6933], ["Si", 0.2918, 0.7285, 0.2661], ["Si", 0.3374, 0.8816, 0.8525], ["O", 0.4946, 0.5986, 0.693], ["Si", 0.6169, 0.8736, 0.2676], ["Si", 0.3165, 0.4557, 0.4186], ["O", 0.4142, 0.5146, 0.3016], ["O", 0.8584, 0.8652, 0.8176], ["Si", 0.0891, 0.5879, 0.5429], ["O", 0.7703, 0.0665, 0.6782], ["O", 0.3807, 0.5043, 0.8896], ["O", 0.7864, 0.6773, 0.3844], ["O", 0.2104, 0.8162, 0.2604], ["O", 0.4566, 0.8281, 0.247], ["Si", 0.8129, 0.196, 0.3024], ["O", 0.5431, 0.505, 0.2195], ["Si", 0.8523, 0.2309, 0.6647], ["O", 0.9611, 0.604, 0.5629], ["O", 0.4067, 0.1001, 0.6593], ["Si", 0.9457, 0.2315, 0.8574], ["Si", 0.2569, 0.4095, 0.8528], ["O", 0.5821, 0.7883, 0.3197], ["Si", 0.356, 0.7172, 0.5874], ["O", 0.9006, 0.2117, 0.3521], ["O", 0.8518, 0.675, 0.2024], ["O", 0.4598, 0.962, 0.5039], ["O", 0.4135, 0.6001, 0.3889], ["Si", 0.646, 0.6346, 0.6673], ["O", 0.2026, 0.9381, 0.726], ["O", 0.9757, 0.7244, 0.7635], ["Si", 0.5434, 0.4329, 0.5778], ["Si", 0.4601, 0.5859, 0.5083], ["O", 0.6834, 0.4124, 0.5655], ["O", 0.9352, 0.4148, 0.4114], ["O", 0.4796, 0.0262, 0.8392], ["O", 0.4756, 0.8793, 0.594], ["O", 0.0474, 0.109, 0.7646], ["Si", 0.4317, 0.2408, 0.4211], ["O", 0.5184, 0.3378, 0.2992], ["Si", 0.9922, 0.2992, 0.5688], ["O", 0.1979, 0.3808, 0.74], ["O", 0.5997, 0.5607, 0.6145], ["O", 0.2155, 0.9434, 0.4739], ["O", 0.8682, 0.948, 0.4821], ["O", 0.9116, 0.3163, 0.7141], ["O", 0.9714, 0.2523, 0.6251], ["O", 0.1565, 0.3731, 0.3973], ["O", 0.9323, 0.1924, 0.4454], ["Si", 0.2714, 0.0768, 0.6926], ["O", 0.3099, 0.6863, 0.3212], ["O", 0.6855, 0.9393, 0.5388], ["O", 0.064, 0.5084, 0.776], ["O", 0.2349, 0.9239, 0.8854], ["Si", 0.2119, 0.5233, 0.7633], ["Si", 0.0383, 0.4321, 0.2283], ["Si", 0.689, 0.9052, 0.6944], ["Si", 0.9612, 0.7654, 0.3849], ["O", 0.2984, 0.546, 0.8147], ["O", 0.3063, 0.6583, 0.7319], ["O", 0.1208, 0.9665, 0.8164], ["O", 0.8874, 0.2604, 0.8077], ["O", 0.0295, 0.9228, 0.403], ["Si", 0.3324, 0.125, 0.6101], ["O", 0.4154, 0.2917, 0.5985], ["Al", 0.7984, 0.587, 0.7525], ["O", 0.5092, 0.4744, 0.5257], ["O", 0.0826, 0.5695, 0.4846], ["O", 0.2363, 0.8186, 0.8049], ["O", 0.9275, 0.3256, 0.2691], ["O", 0.1132, 0.4615, 0.5645], ["O", 0.9635, 0.7439, 0.3247], ["O", 0.9516, 0.481, 0.1935], ["Si", 0.9837, 0.3004, 0.4004], ["Si", 0.7011, 0.7756, 0.7949], ["Si", 0.1644, 0.022, 0.4357], ["O", 0.5229, 0.8521, 0.689], ["Si", 0.7977, 0.6227, 0.3302], ["O", 0.2611, 0.2911, 0.818], ["O", 0.7743, 0.4668, 0.3329], ["O", 0.591, 0.7699, 0.8342], ["Si", 0.1278, 0.847, 0.7739], ["Si", 0.4324, 0.65, 0.3339], ["O", 0.9839, 0.1053, 0.8562], ["Si", 0.3617, 0.035, 0.504], ["O", 0.6034, 0.1356, 0.5675], ["O", 0.4448, 0.1893, 0.4758], ["O", 0.8202, 0.1907, 0.8958], ["O", 0.6877, 0.6164, 0.2895], ["Si", 0.9618, 0.5457, 0.4462], ["O", 0.1874, 0.0775, 0.6424], ["O", 0.7962, 0.4319, 0.7696], ["Si", 0.5634, 0.9786, 0.5495], ["O", 0.7834, 0.7317, 0.5382], ["Si", 0.9941, 0.013, 0.8131], ["O", 0.827, 0.5344, 0.4735], ["Si", 0.9046, 0.3774, 0.7667], ["O", 0.4182, 0.6368, 0.5564], ["Al", 0.7017, 0.6708, 0.2225], ["Al", 0.4331, 0.6682, 0.8603], ["O", 0.6812, 0.6253, 0.7829], ["Si", 0.6293, 0.317, 0.334], ["O", 0.8559, 0.3075, 0.5486], ["O", 0.1003, 0.3631, 0.8724], ["Si", 0.2057, 0.2483, 0.7613], ["Si", 0.7329, 0.832, 0.5122], ["O", 0.566, 0.2747, 0.3878], ["O", 0.0121, 0.1891, 0.5358], ["O", 0.6728, 0.2085, 0.3131], ["Si", 0.7268, 0.2903, 0.5811], ["O", 0.0295, 0.685, 0.4115], ["O", 0.7278, 0.8069, 0.6609], ["O", 0.2322, 0.7257, 0.5596], ["O", 0.1879, 0.5753, 0.2416], ["O", 0.736, 0.0387, 0.2779], ["O", 0.6858, 0.8173, 0.2285], ["O", 0.1303, 0.1292, 0.465], ["O", 0.3142, 0.6441, 0.6399], ["O", 0.0857, 0.3316, 0.2002], ["O", 0.3624, 0.7686, 0.8799], ["O", 0.3234, 0.5058, 0.474], ["O", 0.7133, 0.8794, 0.7504], ["O", 0.3011, 0.2076, 0.7286], ["Al", 0.8216, 0.5956, 0.5312], ["O", 0.2925, 0.1074, 0.3979], ["Si", 0.4117, 0.6864, 0.6874], ["Si", 0.9823, 0.1142, 0.4831], ["O", 0.759, 0.2913, 0.6382], ["O", 0.5908, 0.7211, 0.4823], ["O", 0.4018, 0.3702, 0.418], ["Si", 0.5228, 0.4759, 0.2765], ["H", 0.9408, 0.7608, 0.2037], ["H", 0.9183, 0.545, 0.2028], ["H", 0.1787, 0.3808, 0.1865], ["H", 0.2261, 0.8864, 0.2841], ["H", 0.5703, 0.0425, 0.8495], ["H", 0.8126, 0.1299, 0.9222], ["H", 0.1635, 0.9586, 0.8497], ["H", 0.2683, 0.9775, 0.9149]]}, "structure_after_r2scan": {"lattice_angstrom": [[10.97, 0.0, 0.0], [-5.485, 9.5, 0.0], [0.0, 0.0, 27.627]], "sites_fractional": [["W", 0.1543, 0.6744, 0.0468], ["S", 0.8207, 0.3421, 0.9904], ["S", 0.8196, 0.3393, 0.1036], ["W", 0.3209, 0.0074, 0.0475], ["S", 0.9872, 0.6739, 0.9901], ["S", 0.9884, 0.6744, 0.1036], ["W", 0.1541, 0.1741, 0.0474], ["S", 0.8205, 0.8402, 0.9902], ["S", 0.8207, 0.8408, 0.1039], ["W", 0.3207, 0.5074, 0.0468], ["S", 0.9882, 0.1741, 0.9905], ["S", 0.9863, 0.1734, 0.1037], ["W", 0.4872, 0.8404, 0.0474], ["S", 0.1541, 0.5076, 0.99], ["S", 0.1542, 0.5081, 0.1033], ["W", 0.4872, 0.3408, 0.0473], ["S", 0.1543, 0.0079, 0.9907], ["S", 0.1536, 0.007, 0.1042], ["W", 0.6539, 0.6739, 0.0471], ["S", 0.3204, 0.34, 0.9904], ["S", 0.3205, 0.3412, 0.1041], ["W", 0.8206, 0.0069, 0.047], ["S", 0.4876, 0.6745, 0.9903], ["S", 0.487, 0.6736, 0.1041], ["W", 0.6539, 0.1741, 0.0468], ["S", 0.3212, 0.8414, 0.9907], ["S", 0.3205, 0.8402, 0.1043], ["W", 0.8208, 0.5075, 0.0473], ["S", 0.4867, 0.174, 0.9903], ["S", 0.488, 0.1743, 0.104], ["W", 0.9872, 0.8403, 0.047], ["S", 0.6538, 0.5072, 0.9904], ["S", 0.6542, 0.5073, 0.104], ["W", 0.9871, 0.3408, 0.047], ["S", 0.6532, 0.0064, 0.9904], ["S", 0.6542, 0.0076, 0.1039], ["O", 0.3182, 0.0384, 0.5601], ["O", 0.74, 0.5786, 0.6933], ["Si", 0.2934, 0.7289, 0.2676], ["Si", 0.3374, 0.881, 0.8502], ["O", 0.4961, 0.5955, 0.6943], ["Si", 0.619, 0.8733, 0.2695], ["Si", 0.3204, 0.4552, 0.4197], ["O", 0.4148, 0.5129, 0.3027], ["O", 0.8518, 0.8625, 0.8205], ["Si", 0.0985, 0.5916, 0.5432], ["O", 0.7729, 0.0606, 0.6734], ["O", 0.382, 0.5051, 0.8872], ["O", 0.7909, 0.6783, 0.3864], ["O", 0.2141, 0.8186, 0.2621], ["O", 0.4589, 0.8292, 0.2492], ["Si", 0.8162, 0.196, 0.3042], ["O", 0.5461, 0.5043, 0.2212], ["Si", 0.8517, 0.227, 0.6638], ["O", 0.9693, 0.6048, 0.5638], ["O", 0.4043, 0.0938, 0.6602], ["Si", 0.9452, 0.2292, 0.858], ["Si", 0.2546, 0.4076, 0.8521], ["O", 0.5831, 0.787, 0.3214], ["Si", 0.3668, 0.7224, 0.5875], ["O", 0.9035, 0.2112, 0.3541], ["O", 0.8548, 0.6757, 0.2054], ["O", 0.461, 0.9563, 0.5033], ["O", 0.4165, 0.5991, 0.3899], ["Si", 0.6449, 0.6292, 0.6671], ["O", 0.1938, 0.9337, 0.7253], ["O", 0.9704, 0.7201, 0.7639], ["Si", 0.546, 0.4287, 0.577], ["Si", 0.4674, 0.5875, 0.5081], ["O", 0.6899, 0.4142, 0.5649], ["O", 0.942, 0.4161, 0.413], ["O", 0.4787, 0.0242, 0.8356], ["O", 0.4857, 0.8851, 0.5945], ["O", 0.0422, 0.1032, 0.7651], ["Si", 0.4362, 0.2407, 0.4226], ["O", 0.5206, 0.3373, 0.3014], ["Si", 0.0004, 0.303, 0.5691], ["O", 0.1906, 0.3742, 0.7394], ["O", 0.5954, 0.5522, 0.6149], ["O", 0.2178, 0.9411, 0.474], ["O", 0.878, 0.9479, 0.484], ["O", 0.901, 0.3046, 0.7147], ["O", 0.9781, 0.2595, 0.6258], ["O", 0.1604, 0.3709, 0.3986], ["O", 0.9372, 0.1922, 0.4473], ["Si", 0.2674, 0.0729, 0.6923], ["O", 0.3103, 0.6841, 0.3225], ["O", 0.6902, 0.9389, 0.5375], ["O", 0.0583, 0.5052, 0.7733], ["O", 0.2386, 0.9291, 0.8831], ["Si", 0.206, 0.5181, 0.7619], ["Si", 0.0381, 0.4332, 0.2297], ["Si", 0.693, 0.9019, 0.6925], ["Si", 0.9658, 0.7669, 0.3852], ["O", 0.2907, 0.542, 0.8135], ["O", 0.3023, 0.6525, 0.7305], ["O", 0.1153, 0.9606, 0.8166], ["O", 0.8886, 0.258, 0.8078], ["O", 0.0339, 0.9244, 0.4035], ["Si", 0.3339, 0.1189, 0.6102], ["O", 0.4215, 0.2842, 0.5969], ["Al", 0.7952, 0.5817, 0.7529], ["O", 0.5115, 0.4723, 0.5256], ["O", 0.0931, 0.5765, 0.4849], ["O", 0.2334, 0.816, 0.8034], ["O", 0.9305, 0.3255, 0.2712], ["O", 0.123, 0.4643, 0.5639], ["O", 0.9642, 0.7443, 0.3252], ["O", 0.9473, 0.479, 0.1961], ["Si", 0.988, 0.3, 0.4021], ["Si", 0.7006, 0.7738, 0.7934], ["Si", 0.169, 0.0225, 0.4362], ["O", 0.5262, 0.8496, 0.6913], ["Si", 0.7993, 0.6232, 0.3319], ["O", 0.2579, 0.2884, 0.8176], ["O", 0.7772, 0.4678, 0.3349], ["O", 0.5811, 0.769, 0.8278], ["Si", 0.1223, 0.8437, 0.7738], ["Si", 0.4332, 0.6486, 0.3349], ["O", 0.9849, 0.104, 0.857], ["Si", 0.3641, 0.0309, 0.5043], ["O", 0.6098, 0.1382, 0.5633], ["O", 0.4477, 0.1867, 0.4772], ["O", 0.8173, 0.1887, 0.8951], ["O", 0.6879, 0.6158, 0.2918], ["Si", 0.9701, 0.5493, 0.4467], ["O", 0.1881, 0.0763, 0.6412], ["O", 0.7905, 0.4256, 0.7701], ["Si", 0.5687, 0.9787, 0.5481], ["O", 0.7878, 0.7304, 0.5399], ["Si", 0.9899, 0.0083, 0.8141], ["O", 0.836, 0.5374, 0.4747], ["Si", 0.8993, 0.3714, 0.7667], ["O", 0.431, 0.6455, 0.5556], ["Al", 0.7035, 0.6704, 0.2242], ["Al", 0.4293, 0.6669, 0.8577], ["O", 0.6798, 0.6224, 0.7829], ["Si", 0.633, 0.3176, 0.3356], ["O", 0.8647, 0.3113, 0.5483], ["O", 0.0994, 0.3612, 0.8729], ["Si", 0.2001, 0.2429, 0.7614], ["Si", 0.7397, 0.8311, 0.5127], ["O", 0.5714, 0.2754, 0.3898], ["O", 0.0188, 0.1898, 0.5373], ["O", 0.6761, 0.2087, 0.3149], ["Si", 0.732, 0.2905, 0.5794], ["O", 0.0353, 0.6869, 0.4115], ["O", 0.7238, 0.8001, 0.6578], ["O", 0.2412, 0.7292, 0.5604], ["O", 0.1871, 0.5771, 0.243], ["O", 0.7386, 0.038, 0.2803], ["O", 0.6868, 0.816, 0.2304], ["O", 0.1374, 0.1309, 0.466], ["O", 0.3237, 0.6452, 0.639], ["O", 0.0851, 0.3336, 0.2011], ["O", 0.3602, 0.7678, 0.8783], ["O", 0.3282, 0.5071, 0.475], ["O", 0.7284, 0.8797, 0.7474], ["O", 0.2957, 0.2033, 0.7281], ["Al", 0.8294, 0.5968, 0.5325], ["O", 0.2978, 0.1081, 0.3988], ["Si", 0.4143, 0.6842, 0.6881], ["Si", 0.9893, 0.1149, 0.4845], ["O", 0.7577, 0.2858, 0.6367], ["O", 0.6003, 0.7197, 0.4816], ["O", 0.4066, 0.3703, 0.4196], ["Si", 0.5244, 0.4747, 0.2781], ["H", 0.9431, 0.7626, 0.2056], ["H", 0.9189, 0.5476, 0.2042], ["H", 0.1787, 0.3811, 0.1879], ["H", 0.2594, 0.9137, 0.2738], ["H", 0.5703, 0.0404, 0.8446], ["H", 0.8098, 0.1335, 0.9233], ["H", 0.1648, 0.9555, 0.8504], ["H", 0.2783, 0.9912, 0.9105]]}, "definitions": "The barrier for holes is the channel's valence edge less the insulator's, and that for electrons is the insulator's conduction edge less the channel's. By our own rule, the glass's valence edge passes over one filled level for every 20 anions, which in oxides usually puts it 0.2 to 0.7 eV under the highest, and with nitrogen can put it further. Its conduction edge passes over up to as many empty levels that are spread over fewer than ten atoms.", "run_times": ["r²SCAN and HSE06 on the channel in our DFT code, 2 runs (3 to 12 atoms): 22 to 28 s each on 16 vCPUs (AMD EPYC, Intel Xeon).", "melt, quench and vibrations of the glass with PET-MAD, 6 runs (118 atoms): 2,426 to 2,746 s each on 4 vCPUs (AMD EPYC).", "r²SCAN relaxation of the glass in our DFT code, 6 runs (118 atoms): 82 to 181 s each on 16 vCPUs (AMD EPYC, Intel Xeon).", "levels of the glass in our DFT code, once with HSE06 and twice with dielectric-dependent PBE0, 6 runs (118 atoms): 219 to 574 s each on 16 vCPUs (AMD EPYC, Intel Xeon).", "melt and quench of the film with PET-MAD, 16 runs (139 atoms): 1,039 to 2,662 s each on 4 vCPUs (AMD EPYC, Intel Xeon).", "relaxation of the sheet on the film with PET-MAD and D3, 16 runs (175 atoms): 372 to 1,192 s each on 4 vCPUs (AMD EPYC).", "r²SCAN+rVV10 relaxation of the stack in our DFT code, 16 runs (175 atoms): 63 to 124 s each on 16 vCPUs (AMD EPYC, Intel Xeon)."]}